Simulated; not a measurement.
{"formula": "U2Ru3Be", "space_group": "R-3m", "property": "Mössbauer parameters", "of": {"nucleus": "99Ru"}, "method": {"name": "r²SCAN", "program": "dft", "known_error": "In our tests its isomer shifts missed 11 measured ones by 0.06 mm/s on average, of a range of 1.9."}, "notes": ["The parameters are for atoms at rest. Velocities are for the γ ray of 89.4 keV. The coupling is eQVzz, for the excited level's tabulated quadrupole moment Q of +231 mb (Stone, IAEA, INDC(NDS)-0833, 2021).", "The hyperfine field rests on the calculated magnetic order, leaves out its orbital and dipolar parts, which can be as large, and isn't given as a value. In our tests on two oxides, with parallel spins, it was 0.9 and 2.9 times the measured one.", "The isomer shift is against Ru metal, from the density at the nucleus by a straight line that is fitted to the measured shifts of 11 sites. Four of those are complex ions, which we calculated in salts of our own choice. We haven't compared this nucleus's calculated couplings with measured ones.", "Spin–orbit coupling is left out, which can move the gradients at and beside U. In our tests it moved some heavy elements' by next to nothing, and Bi's in Bi₂Se₃ by over half.", "The gradients are those of the magnetic state, whose order, uneven filling of the orbitals or slight distortion can give a site a gradient or an asymmetry that the structure's symmetry forbids.", "The remaining notes are on the crystal's structure and ground state.", "A partly filled 5f shell has several states in r²SCAN, and a calculation can end in one that is up to 0.1 eV per atom above the lowest, with another gap and another ranking of the magnetic orders. In our tests, r²SCAN's volumes for metals with moments on uranium ran from 4% too small to 7% too large.", "DFT can miss strong correlation in the 5f bands of uranium, so the real states at the Fermi level may be quite different.", "r²SCAN can give a metal moments that are too large, or that the real one lacks, and can choose the wrong order."], "caution": "The crystal's structure or ground state is in some doubt; see the notes after the results.", "values": {"sites": {"Ru": {"isomer_shift_mm_per_s": 0.05, "quadrupole_coupling_mm_per_s": 1.49, "Vzz_1e21_V_per_m2": 19.2, "asymmetry": 0.41, "Vzz_axis": "at 65° to its shortest bond (to Be)", "contact_hyperfine_field_T": null}}}, "structure": {"cell": {"a": 5.531, "c": 10.744}, "sites": [["U", "6c", 0, 0, 0.3695], ["Ru", "9d", 0.5, 0, 0.5], ["Be", "3a", 0, 0, 0]], "relaxed_in": "r²SCAN", "starting_structure": "a calculated one from the Alexandria database"}, "ground_state": {"method": "r²SCAN", "program": "dft", "energy_above_hull_meV_per_atom": 16, "magnetic_order": "ferromagnetic"}, "notes_on_the_results": {"notes": ["At Ru the calculation gives a contact hyperfine field of −7.5 T, counted as positive along the crystal's net spin moment.", "By Löwdin's projections, Ru's d orbitals hold 7.23 electrons, and dxy + dx²−y² − (dxz + dyz)/2 − dz² is −0.07, with z along the axis of Vzz. These counts move charge from anions to cations, so they compare only between sites with like neighbours, and to about 0.03 electron. A positive imbalance makes Vzz more positive, but uneven p orbitals, which aren't counted, often outweigh it.", "The remaining notes are on the crystal's structure and ground state.", "The ground state's moments on uranium are the spins alone, without the orbital moments that spin–orbit coupling brings. The real moments on uranium, and their order, may be quite different, and in many such metals they vanish."]}, "run_times": {"this_property": ["r²SCAN single point with electric field gradients, 2 runs (6 atoms, spin-polarised): 31 s (13×13×13 k-mesh) and 55 s (17×17×17 k-mesh) on 16 vCPUs (AMD EPYC).", "r²SCAN single point (6 atoms, 12×12×12 k-mesh, spin-polarised): 31 s on 16 vCPUs (AMD EPYC).", "Together these used 31 vCPU-minutes."]}}